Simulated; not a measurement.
{"formula": "Ga8As7P", "space_group": "F-43m", "property": "Pockels effect", "method": {"name": "r²SCAN perturbation theory for χ⁽²⁾, the Raman tensors, the Born charges and the vibrations at Γ, in a clamped cell at 0 K and at low optical frequency", "program": "The DFT code, with our own scripts for combining those by Veithen, Gonze and Ghosez's formula", "known_error": "In our tests on three crystals whose gaps in r²SCAN are under 1.5 eV, CdSe's r was 0.9 times the measured one, GaAs's 1.4 times, and CuCl's had the wrong sign."}, "notes": ["r is in Voigt's notation, with x, y and z along a, b and c. Symmetry gives the entries that aren't listed, and all change sign in the inverted crystal.", "Each largest value is over all polarisations of the light and directions of the field. The field's sense, which isn't given, is the one that makes r positive, and its parts' signs follow that.", "A field E changes the refractive index n by −n³rE/2.", "A direction in square brackets is a lattice vector's.", "The remaining notes are on the crystal's structure and ground state.", "The gap in r²SCAN is typically 20 to 30% too narrow, by our tests."], "structure": {"cell": {"a": 11.278}, "sites": [["Ga", "16e", 0.1251, 0.1251, 0.1251], ["Ga", "16e", 0.6227, 0.6227, 0.6227], ["As", "4a", 0, 0, 0], ["As", "24g", -0.0001, 0.25, 0.25], ["P", "4b", 0.5, 0.5, 0.5]], "relaxed_in": "r²SCAN", "starting_structure": "an ordered model of a disordered alloy, made by putting other elements into a structure from the Materials Project or the Crystallography Open Database and relaxing it with the learned potential PET-OMat"}, "values": {"largest_r_pm_per_V": 2.48, "largest_n3r_pm_per_V": 93.9, "largest_n3r_over_the_permittivity_along_the_field_pm_per_V": 7.09, "of_the_largest_r": {"light_polarised": "along [111]", "field": "along [111]", "electrons_part_pm_per_V": 3.52, "ions_part_pm_per_V": -1.03, "clamped_permittivity_along_the_field": 13.2, "vibrations_that_give_most": [{"frequency_cm-1": 267, "part_pm_per_V": -0.79, "kinetic_energy": "51% on Ga and 49% on As"}, {"frequency_cm-1": 336, "part_pm_per_V": -0.15, "kinetic_energy": "82% on P and 18% on Ga"}]}, "r_pm_per_V": {"r41": 2.15}, "electrons_parts_pm_per_V": {"r41": 3.05}, "ions_parts_pm_per_V": {"r41": -0.9}, "refractive_index": 3.356}, "measured": ["Measured on GaAs0.875P0.125 (alloy): refractive index 3.35 (polycrystal, at 1030 nm, 87 K, Se- or Te-doped, n~1e18 cm-3).", "Measured on GaAs0.875P0.125 (alloy, F-43m): refractive index 3.41 (polycrystal, at 1030 nm, 300 K, Se- or Te-doped, n~1e18 cm-3)."], "ground_state": {"method": "r²SCAN", "program": "dft", "energy_above_hull_meV_per_atom": 3, "magnetic_order": "none"}, "notes_on_the_results": {"notes": ["The electrons' response keeps r²SCAN's own gap, which is about 1.1 eV on its k-mesh, though a mesh can miss the band edges. The cell is clamped, as above its acoustic resonances, so the part that a piezoelectric strain adds is left out.", "The product n³r is largest for about the same light and field as r.", "The ratio of n³r to the clamped permittivity along the field is largest for about the same light and field as r."]}, "run_times": {"this_property": ["r²SCAN DFPT Raman tensors and χ⁽²⁾ with their ground state (16 atoms, 3×3×3 k-mesh, 5×5×5 k-mesh for the density and further k-points of its own for the field's response): 8.0 min on 16 vCPUs (AMD EPYC).", "r²SCAN DFPT Γ-point phonons, permittivity and Born charges with their ground state (16 atoms, 4×4×4 k-mesh, 7×7×7 k-mesh for the density and further k-points of its own for the field's response): 97 s on 16 vCPUs (AMD EPYC).", "Together these used 2.6 vCPU-hours."]}}